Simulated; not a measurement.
{"formula": "Ba2BiInSe5", "space_group": "Cmc2_1", "property": "relaxed structure and ground state", "method": {"name": "LAK", "program": "VASP 6.6.1", "in_general": "The crystal is relaxed with density functional theory in VASP, a plane-wave PAW code, using LAK, a meta-GGA functional, with spin. DFT starts from a learned potential's guess (PET-MAD or PET-OMat) where that lies near the starting structure, and from the starting structure too where the guess goes far. A few collinear magnetic orders are tried wherever a moment survives, and the relaxation keeps the starting symmetry unless such an order lowers it. All this is at 0 K, for perfectly ordered crystals, without zero-point energy, spin–orbit coupling, a Hubbard U or long-range dispersion forces. VASP gives the energies, forces and stresses, and our own optimiser moves the atoms and the cell, with the stress corrected for the finite cutoff.", "caveats": ["Spin–orbit coupling, which is left out, may narrow or close this gap. In our tests on 266 insulators with bismuth, pooled over methods from PBE and r²SCAN to hybrids and G₀W₀, it took 0.45 eV off the gap in the median, and up to 1.7."]}, "structure": {"cell": {"a": 4.398, "b": 19.724, "c": 13.536}, "sites": [["Ba", "4a", 0, 0.1117, 0], ["Ba", "4a", 0, 0.1282, 0.3751], ["Bi", "4a", 0, 0.2181, 0.661], ["In", "4a", 0, 0.4425, 0.2415], ["Se", "4a", 0, 0.0426, 0.6323], ["Se", "4a", 0, 0.2819, 0.0158], ["Se", "4a", 0, 0.3163, 0.3169], ["Se", "4a", 0, 0.3558, 0.6849], ["Se", "4a", 0, 0.4958, 0.9096]], "relaxed_in": "LAK", "starting_structure": "a measured one from the Crystallography Open Database", "before_relaxation": {"space_group": "Cmc2_1", "cell": {"a": 4.328, "b": 19.117, "c": 13.181}, "sites": [["Ba", "4a", 0, 0.1128, 0], ["Ba", "4a", 0, 0.1284, 0.3758], ["Bi", "4a", 0, 0.218, 0.6638], ["In", "4a", 0, 0.4408, 0.2426], ["Se", "4a", 0, 0.0444, 0.6325], ["Se", "4a", 0, 0.2837, 0.0185], ["Se", "4a", 0, 0.3123, 0.321], ["Se", "4a", 0, 0.3587, 0.6855], ["Se", "4a", 0, 0.4965, 0.9127]]}}, "values": {"volume_Å3_per_atom": 32.62, "density_g_per_cm3": 5.62, "formation_energy_eV_per_atom": -1.396, "band_gap_eV": 1.68, "least_direct_gap_eV": 1.87, "magnetic_order": "none"}, "measured": ["Measured at an unlisted temperature: a = 4.328 Å, b = 19.117 Å and c = 13.181 Å (Lin et al., Journal of Materials Chemistry, 2012; COD 7215114). The relaxed volume is 7.7% larger. In the measured cell, the relaxed fractional coordinates put every atom within 0.09 Å of its measured place."], "notes_on_the_results": {"notes": ["Relaxed Ba₂BiInSe₅: space group Cmc2_1, 18 atoms in the primitive cell, 32.62 Å³ per atom, 5.62 g/cm³", "Neighbours: Ba1 has 8 Se at 3.36 to 3.60 Å. Ba2 has 8 Se at 3.32 to 3.87 Å. Bi has 6 Se at 2.74 to 3.48 Å. In has 4 Se (1 at 2.58, 2 at 2.67 and 1 at 2.69 Å) [InSe₄ tetrahedron, angles 96 to 116°]. Se1 has 2 In at 2.67 Å (111° apart), 1 Bi at 3.48 Å and 2 Ba at 3.53 and 3.87 Å. Se2 has 2 Bi at 2.95 Å (96° apart) and 3 Ba (1 at 3.36 and 2 at 3.41 Å). Se3 has 1 In at 2.69 Å, 2 Bi at 3.12 Å and 3 Ba (2 at 3.60 and 1 at 3.79 Å). Se4 has 1 Bi at 2.74 Å and 4 Ba (2 at 3.39 and 2 at 3.40 Å). Se5 has 1 In at 2.58 Å and 4 Ba (2 at 3.32 and 2 at 3.40 Å).", "Formation energy: −1.396 eV per atom, from bcc Ba (space group Im-3m), rhombohedral Bi (space group R-3m), tetragonal In (space group I4/mmm) and trigonal Se (space group P3_121).", "Magnetism: no moments survive from a start with parallel spins.", "Band gap (LAK): 1.68 eV, indirect, from a point near k = (0.25, 1, 0) to Γ. The least direct gap is 1.87 eV, at Γ. Spin–orbit coupling, which is left out, may narrow or close this gap. In our tests on 266 insulators with bismuth, pooled over methods from PBE and r²SCAN to hybrids and G₀W₀, it took 0.45 eV off the gap in the median, and up to 1.7. Here k is in the reciprocal axes of the conventional cell."]}, "run_times": {"this_calculation": ["VASP, LAK single point (18 atoms, 10 k-points, spin-polarised, light settings): 7.6 min on 4 vCPUs (AMD EPYC).", "VASP, LAK single point (18 atoms, 40 k-points): 3.7 min on 16 vCPUs (Intel Xeon).", "The learned potential PET-OMat, finite-difference Hessian to precondition DFT's relaxation (18 atoms): 11 s on 4 vCPUs (AMD EPYC).", "VASP, LAK relaxation (18 atoms, 10 k-points, 5 steps): 7.3 min on 16 vCPUs (Intel Xeon).", "VASP, LAK single point with band energies (18 atoms, 20 k-points, bands at 87 k-points): 16 min on 16 vCPUs (Intel Xeon).", "Together these used 7.6 vCPU-hours."]}}